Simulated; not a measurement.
{"formula": "C6H8NNaO5", "space_group": "Ima2", "property": "orbital make-up of the electronic states", "method": {"name": "r²SCAN+rVV10, with Löwdin's projections of the states", "program": "our DFT code", "known_error": "In our tests on 61 crystals, our DFT code and VASP agreed within 0.05 eV on a centre and 1 point on a share nine times in ten, but another choice of orbitals often changes a share by 10 to 60% of itself, and typically moves a centre by 0.1 eV, or by 0.3 for an early metal's d and 0.7 for a metal's p."}, "notes": ["Our DFT code projects the states on free atoms' orbitals, made orthogonal by Löwdin's method, and our own script averages over energy, so counts and shares are approximate.", "A shell's centre is the mean energy of the middle 80% of its filled states, over all its element's atoms, and its marks are the means around their 10% and 90% points. Its count includes its share of the bonds, so a formally empty shell has one too.", "What a shell has below the lowest energy that is counted, as in the 2s bands of N, O and F, is left out, so its count can be short.", "Energies are from the valence-band top, and states are counted down to −12 eV. A shell may have gaps between its marks, so its centre is a mean and needn't be a level. Weight in a distant band can pull a mark far out, and the centre too.", "The shares of the highest filled and the lowest empty state are means over any states that are degenerate with them. Those within 0.3 eV can differ, since a flatter band nearby can outweigh that state.", "The rest of the states lies in shells that aren't named, such as most elements' outer s, or in no orbital, as between the atoms. Most metals' empty p shells aren't projected on, so their neighbours' counts and shares take in part of that weight.", "The remaining notes are on the crystal's structure and ground state.", "The gap in r²SCAN+rVV10 is typically 20 to 30% too narrow, by our tests."], "structure": {"cell": {"a": 6.689, "b": 19.485, "c": 6.42}, "sites": [["Na", "4b", 0.25, 0.2315, 0.0013], ["C", "4b", 0.25, 0.0059, 0.4549], ["C", "4b", 0.25, 0.0282, 0.6621], ["C", "4b", 0.25, 0.5188, 0.3272], ["C", "4b", 0.25, 0.5632, 0.9137], ["C", "4b", 0.25, 0.5879, 0.2858], ["C", "4b", 0.25, 0.6123, 0.0773], ["O", "4b", 0.25, 0.1179, 0.8919], ["O", "4b", 0.25, 0.1412, 0.5608], ["O", "4b", 0.25, 0.6777, 0.0378], ["O", "8c", 0.0035, 0.2362, 0.2553], ["N", "4b", 0.25, 0.0994, 0.7068], ["H", "4b", 0.25, 0.0438, 0.3315], ["H", "4b", 0.25, 0.4995, 0.4851], ["H", "4b", 0.25, 0.5821, 0.7548], ["H", "4b", 0.25, 0.6254, 0.4107], ["H", "8c", 0.0831, 0.708, 0.8434], ["H", "8c", 0.0866, 0.7303, 0.1911]], "relaxed_in": "r²SCAN+rVV10", "starting_structure": "a measured one from the Crystallography Open Database"}, "values": {"filled_shells": {"C 2p": {"electrons_per_atom": 2.7, "centre_eV": -4.86, "lower_mark_eV": -9.5, "upper_mark_eV": -0.9}, "O 2p": {"electrons_per_atom": 4.7, "centre_eV": -3.82, "lower_mark_eV": -8.1, "upper_mark_eV": -1.3}, "N 2p": {"electrons_per_atom": 1.9, "centre_eV": -8.02, "lower_mark_eV": -8.7, "upper_mark_eV": -6.4}, "H 1s": {"electrons_per_atom": 0.5, "centre_eV": -6.39, "lower_mark_eV": -9.4, "upper_mark_eV": -3.6}}, "shares_within_0.3_eV_of_the_valence_band_top_percent": {"C 2p": 58, "O 2p": 38, "N 2p": 2, "the rest": 1}, "shares_within_0.3_eV_of_the_conduction_band_bottom_percent": {"O 2p": 44, "C 2p": 27, "N 2p": 26, "H 1s": 1, "the rest": 3}, "shares_of_the_highest_filled_state_percent": {"C 2p": 59, "O 2p": 38, "N 2p": 2, "the rest": 1}, "shares_of_the_lowest_empty_state_percent": {"O 2p": 41, "C 2p": 30, "N 2p": 23, "H 1s": 2, "the rest": 4}}, "ground_state": {"method": "r²SCAN+rVV10", "program": "our DFT code", "energy_above_hull_meV_per_atom": 293, "magnetic_order": "none"}, "run_times": {"this_property": ["Our DFT code, r²SCAN+rVV10 single point with density of states (42 atoms, 4×4×4 k-mesh, 9×9×9 k-mesh for the density of states): 85 s on 16 vCPUs (AMD EPYC)."]}}